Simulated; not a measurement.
{"formula": "Cs3NbTeS3", "space_group": "R3m", "property": "relaxed structure and formation energy", "method": {"name": "r²SCAN+rVV10", "program": "dft"}, "notes": ["The values with spin–orbit coupling rest on a further run, with no atom moved. All the others leave it out.", "The hull is built from a list of measured and predicted phases of these elements, in the same method. Most of those were relaxed by a learned potential and then loosely by DFT, which in a few left the potential's cell as it was.", "In our tests the cohesive energies of 22 transition metals missed by 0.4 eV per atom on average, and a compound carries its elements' errors in proportion.", "The formation energy is relative to bcc Cs, bcc Nb, trigonal Te and orthorhombic S₈.", "Our list of phases has no other structure of this formula, so none was compared.", "The gap in r²SCAN+rVV10 is typically 20 to 30% too narrow, by our tests.", "With spin–orbit coupling a gap in r²SCAN+rVV10 is usually too narrow, so it needn't be nearer the real one than the gap without."], "structure": {"cell": {"a": 11.181, "c": 8.512}, "sites": [["Cs", "9b", 0.1437, 0.8563, 0], ["Nb", "3a", 0, 0, 0.6184], ["Te", "3a", 0, 0, 0.3032], ["S", "9b", 0.2234, 0.7766, 0.3762]], "relaxed_in": "r²SCAN+rVV10", "before_relaxation": {"source": "a calculated one from the Open Quantum Materials Database", "space_group": "R3m", "cell": {"a": 12.112, "c": 7.93}, "sites": [["Cs", "9b", 0.1514, 0.8486, 0], ["Nb", "3a", 0, 0, 0.6311], ["Te", "3a", 0, 0, 0.2893], ["S", "9b", 0.231, 0.769, 0.3955]]}}, "values": {"formation_energy_eV_per_atom": -1.356, "energy_above_hull_meV_per_atom": 53, "cohesive_energy_eV_per_atom": 3.96, "band_gap_eV": 2.53, "gap_is_direct": false, "least_direct_gap_eV": 2.54, "density_g_per_cm3": 3.87, "volume_Å3_per_atom": 38.4, "magnetic_order": "none", "formation_energy_with_spin_orbit_eV_per_atom": -1.355, "band_gap_with_spin_orbit_eV": 2.38, "least_direct_gap_with_spin_orbit_eV": 2.38, "dimensions_of_bonding": 3, "is_polar": true, "nearest_neighbours_Å": {"Nb–S": 2.27, "Nb–Te": 2.68, "Cs–S": 3.53}, "neighbours": {"Cs": "5 S (2 at 3.53, 1 at 3.55 and 2 at 4.06 Å) and 2 Te at 3.68 and 3.80 Å", "Nb": "3 S at 2.27 Å and 1 Te at 2.68 Å [NbS₃Te tetrahedron]", "Te": "1 Nb at 2.68 Å and 6 Cs (3 at 3.68 and 3 at 3.80 Å)", "S": "1 Nb at 2.27 Å and 5 Cs (2 at 3.53, 1 at 3.55 and 2 at 4.06 Å)"}, "lowest_mixture_of_other_formulas": [{"formula": "Cs3NbS4", "space_group": "Pnma", "share_of_atoms": 0.5, "formation_energy_eV_per_atom": -1.522, "structure_is_from": "Alexandria"}, {"formula": "CsNb2S4", "space_group": "Pbcm", "share_of_atoms": 0.219, "formation_energy_eV_per_atom": -1.47, "structure_is_by_analogy": true}, {"formula": "Cs2Te2", "space_group": "Pbam", "share_of_atoms": 0.156, "formation_energy_eV_per_atom": -1.103, "structure_is_from": "the Materials Project"}, {"formula": "Cs5Te3", "space_group": "I4/m", "share_of_atoms": 0.125, "formation_energy_eV_per_atom": -1.231, "structure_is_from": "the Materials Project"}], "energy_above_that_mixture_meV_per_atom": 53}, "notes_on_the_results": {"notes": ["DFT reaches this structure both by itself and after a learned potential has taken the relaxation's first steps. No distortion of lower symmetry was looked for, except any that an order of spins or orbitals brings, so the crystal may be unstable against one.", "No moments survive from a start with parallel spins.", "The band gap is indirect, from Γ to the zone-boundary point k = (0, 1, 0.5). The least direct gap lies at the zone-boundary point k = (0, 1, 0.5). Here k is in the reciprocal axes of the conventional cell."], "on_the_method": {"known_error": "On compounds with a large volume per atom in our tests, it missed measured formation enthalpies by 0.06 eV per atom and volumes by 1.7% on average. Its competing phases and elements may have used any of our builds. Put on one zero, their energies agreed within 0.13 meV per atom in nine of ten, but about one magnetic run in fifty ended in another state."}}, "run_times": {"relaxation_and_ground_state": ["The learned potential PET-MAD, first guess at the structure, which DFT may not use (8 atoms): 17 s on 4 vCPUs (AMD EPYC).", "r²SCAN+rVV10 single point, 3 runs (8 atoms): from 6 s (3×3×3 k-mesh) to 15 s (28 k-points, spin-polarised) on 4 vCPUs (Intel Xeon), summing to 32 s.", "r²SCAN+rVV10 relaxation, 3 runs (8 atoms): from 10 s (3×3×3 k-mesh, 2 steps) to 26 s (28 k-points, 7 steps) on 4 vCPUs (Intel Xeon), summing to 55 s.", "r²SCAN+rVV10 relaxation (8 atoms, 175 k-points, 2 steps): 7 s on 16 vCPUs (Intel Xeon).", "r²SCAN+rVV10 single point with band energies, 3 runs (8 atoms, 28 k-points): from 10 s (bands at 7 k-points) to 21 s (bands at 40 k-points) on 4 vCPUs (Intel Xeon), summing to 48 s.", "r²SCAN+rVV10+SOC single point with band energies, 2 runs (8 atoms, 3×3×3 k-mesh): 7 s (bands at 9 k-points) and 9 s (with a search for the band edges over many further k-points) on 16 vCPUs (Intel Xeon).", "Together these used 16 vCPU-minutes."]}}